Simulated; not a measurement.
{"formula": "FePd5Cu4", "space_group": "P4/mmm", "property": "magnetic ground state among collinear orders", "method": {"name": "r²SCAN", "program": "dft", "known_error": "On metals of V to Ni other than oxides and halides in our tests, it told rightly whether a magnet has a net moment or is an antiferromagnet in 82 of 96, made strong magnets' net moments 14% too large on average, and gave moments to 13 of 22 that have no magnetic order. Its competing phases and elements may have used any of our builds. Put on one zero, their energies agreed within 0.13 meV per atom in nine of ten, but about one magnetic run in fifty ended in another state."}, "notes": ["The moments are spins alone, and a site's is that within a sphere whose radius is about 0.4 of its atom's shortest bond.", "A label such as Pd2 counts that element's sites, in the structure's order.", "Moments that are too large can reverse the polarisation's sign, as they do in iron.", "r²SCAN puts the magnetic metals Cr, Fe and Co too low in energy beside many of their compounds, so one that has been made can seem unstable, most of all where that element is among its competing phases.", "In our tests r²SCAN made most magnetic metals' net moments too large, a few by over half. A weak moment can be several times too large, and even a large one may not be real."], "caution": "Some of these results are doubtful; see the notes after them.", "structure": {"cell": {"a": 3.02, "c": 14.651}, "sites": [["Fe", "1a", 0, 0, 0], ["Pd", "1d", 0.5, 0.5, 0.5], ["Pd", "2h", 0.5, 0.5, 0.1003], ["Pd", "2h", 0.5, 0.5, 0.3006], ["Cu", "2g", 0, 0, 0.203], ["Cu", "2g", 0, 0, 0.4009]], "relaxed_in": "r²SCAN", "starting_structure": "a calculated one from the Open Quantum Materials Database"}, "values": {"magnetic_order": "ferromagnetic", "kind_of_order_is_decided_in_this_method": false, "net_moment_μB_per_formula_unit": 4.02, "magnetisation_T": 0.35, "site_moments_μB": {"Fe": 3.46, "Pd2": 0.27}, "spin_polarisation_at_fermi_level_percent": -38, "list_of_orders": [{"order": "parallel spins", "energy_meV_per_magnetic_atom": 0}, {"order": "spins opposed in none of the Fe–Fe pairs at 3.02 Å, none at 4.27 Å and all at 14.65 Å", "energy_meV_per_magnetic_atom": 1.2}, {"order": "spins opposed in 1/4 of the Fe–Fe pairs at 3.02 Å, half at 4.27 Å and none at 14.65 Å", "energy_meV_per_magnetic_atom": 56}, {"order": "spins opposed in half of the Fe–Fe pairs at 3.02 Å, half at 4.27 Å and none at 14.65 Å", "energy_meV_per_magnetic_atom": 78}, {"order": "spins opposed in all of the Fe–Fe pairs at 3.02 Å, none at 4.27 Å and all at 14.65 Å", "energy_meV_per_magnetic_atom": 133}]}, "ground_state": {"method": "r²SCAN", "program": "dft", "energy_above_hull_meV_per_atom": 14}, "notes_on_the_results": {"notes": ["By their coarse meshes of k-points, the list's energies can be several meV off.", "The polarisation is averaged over about 0.1 eV, and is negative since it favours the minority spin.", "The magnetic order is undecided, since the lowest states are too close to rank with confidence. One of them has opposed spins and no net moment, and the values are for another.", "This is the lowest state found from nine collinear starts. The list's distances and energies, per Fe, are from rougher runs with fewer k-points, on the structure relaxed from parallel spins. With the full k-points, and relaxed only where that promised a gain, the best other state lies 0.4 meV per Fe higher. The list leaves out further states, from +106 up."]}}